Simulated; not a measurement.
{"material": "amorphous Al₄₃Si₂₁Hf₁₈Ta₁₈ oxide", "nominal_atomic_percent": {"Al": 14.96, "Hf": 6.26, "O": 65.22, "Si": 7.3, "Ta": 6.26}, "how_its_cells_were_made": "The learned potential PET-MAD-S 1.6 cooled 6 melts of about 101 atoms (starting temperature 3000 to 3400 K) at 66 to 75 K/ps, with its pressure corrected to DFT's, to 45% of their starting temperature, and then to 300 K in a few ps. VASP, in r²SCAN+rVV10 without spin, then relaxed each glass's atoms and volume at 0 K. Springs kept the hot anions from pairing. So fast a quench leaves more disorder than a real glass has, and the composition may really crystallise or unmix.", "cells": 6, "density": {"method": "The volume that VASP's r²SCAN+rVV10 gave after the learned potential's quench.", "known_error": "It was 4% from the measured density (root mean square) in 45 oxide glasses and dense films.", "g_per_cm3": 5.23}, "thermal_conductivity": {"method": "Calculated by the harmonic theory of Allen and Feldman, in r²SCAN+rVV10 without spin, by our plane-wave PAW DFT code. That relaxed each cell's atoms again at its volume, to 0.003 eV/Å, and found its force constants by perturbation theory, at 500 eV and Γ. They were interpolated to 4×4×4 wavevectors, with the long-ranged forces of the Born charges. A mode's diffusivity sums its couplings to the others by the heat flux, and we gave that sum's delta function a Gaussian's standard deviation of 1.3 to 1.4 meV, which is four spacings of the lower half of the modes. The modes have Bose–Einstein statistics, and the structure is frozen at every temperature. Anharmonicity, the long free paths of sound waves, any electrons' heat and a film's interfaces are left out.", "known_error": "It usually reads low, and it failed its check on films. For about 55 bulk oxide glasses at room temperature, it gave a median 0.8 of the measured value, and 0.65 to 1.1 for eight in ten. About a quarter of those were measured as diffusivities, which we multiplied by our own heat capacities. For 19 oxide and nitride films the median was 0.8 too, but that range was 0.5 to 1.6, and it predicted the changes between one laboratory's films no better than assuming none. In–Zn and In–Ga–Zn oxides read 0.45 to 0.75, and no oxide of Hf or Zr could be checked. Other temperatures are nearly unchecked, and the cold values can be much lower still, as Si₃N₄'s was at 100 K.", "numerical_tests": "In tests on three to fourteen oxide cells each, other k-points, a higher cutoff or HSE06 moved the value at 300 K by under 2%. Twice the atoms moved Al₂O₃'s by 2%, and SiO₂'s by −1 ± 8%. VASP's force constants, with our own sum, agreed within 3% in two cells.", "cautions": ["Some of these results are doubtful; see the notes after them."], "at_300_k_w_per_m_k": 0.805, "its_standard_error_over_the_cells": 0.02, "by_cell_at_300_k_w_per_m_k": {"1": 0.797, "2": 0.801, "3": 0.853, "4": 0.862, "5": 0.738, "6": 0.779}, "thermal_diffusivity_at_300_k_mm2_per_s": 0.36, "by_temperature_w_per_m_k": {"100 K": 0.365, "150 K": 0.527, "200 K": 0.648, "250 K": 0.738, "300 K": 0.805, "400 K": 0.893, "500 K": 0.946, "600 K": 0.979}, "notes_on_the_results": {"cautions": ["In cell 5, some interpolated modes away from Γ are imaginary, and are left out."]}}, "minimum_thermal_conductivity": {"method": "Cahill and Pohl's formula, for comparison, with the speeds of sound from Voigt's averages of VASP's r²SCAN+rVV10 elastic constants. For those a learned potential proposed how the ions follow a strain.", "known_error": "For about 75 oxides and nitrides, the value at 300 K was a median 1.0 times the measured one, and 0.7 to 1.6 for eight in ten. Such cells' Young's moduli average about a fifth under the measured ones, so the speeds are probably a tenth low.", "longitudinal_and_transverse_speeds_km_per_s": [5.24, 2.9], "at_300_k_w_per_m_k": 1.0, "at_high_temperature_w_per_m_k": 1.1}, "thermodynamics": {"method": "Our harmonic sums over the same r²SCAN+rVV10 modes of our DFT code, at constant volume.", "known_error": "They weren't checked against measurements. They leave out anharmonicity, expansion, the glass transition and the configurational entropy.", "heat_capacity_j_per_g_k": {"100 K": 0.157, "150 K": 0.246, "200 K": 0.321, "250 K": 0.381, "300 K": 0.428, "400 K": 0.495, "500 K": 0.536, "600 K": 0.562}, "vibrational_entropy_at_300_k_j_per_k_and_mole_of_atoms": 16.3, "zero_point_energy_mev_per_atom": 85.7}, "vibrations": {"method": "Our sums over the same harmonic r²SCAN+rVV10 modes and Allen–Feldman diffusivities of our DFT code, with the cells pooled. A participation ratio is 1 where all atoms share a mode's energy equally.", "known_error": "They weren't checked against measurements. In four cells of various glasses, VASP's wavenumbers agreed within about 5 cm⁻¹ (root mean square). So small a cell describes the lowest band poorly, and overstates a localised mode's participation ratio.", "columns": ["per cent of the modes", "their mean diffusivity in mm²/s", "per cent of the conductivity at 300 K", "their mean participation ratio at Γ", "per cent of the infrared intensity at Γ, by the Born charges of every cell"], "by_wavenumber_per_cm": {"0 to 100": [6.8, 0.607, 16.8, 0.19, 0.5], "100 to 200": [13.9, 0.412, 22.6, 0.33, 2.4], "200 to 300": [14.2, 0.388, 20.3, 0.42, 5.2], "300 to 400": [13.7, 0.344, 15.5, 0.41, 11.6], "400 to 500": [11.8, 0.293, 9.9, 0.37, 12.5], "500 to 600": [10.2, 0.252, 6.2, 0.31, 12.6], "600 to 700": [8.0, 0.236, 3.7, 0.26, 14.0], "700 to 800": [6.7, 0.238, 2.5, 0.21, 12.4], "800 to 900": [5.4, 0.194, 1.3, 0.14, 10.6], "900 to 1000": [4.6, 0.182, 0.8, 0.12, 8.1], "1000 to 1100": [3.2, 0.137, 0.3, 0.08, 5.9], "1100 to 1200": [1.3, 0.132, 0.1, 0.04, 3.4], "1200 to 1300": [0.3, 0.046, 0.0, 0.02, 0.8]}}, "dielectric_response": {"method": "Perturbation theory in r²SCAN+rVV10 by our DFT code, on a shifted 2×2×2 mesh, with the ions' part from the harmonic modes at Γ. One soft mode can dominate that part in a cell, so these are medians over every cell.", "known_error": "These weren't themselves checked against measurements. In 356 oxide cells both constants were a median 2% above those of a method in VASP, whose static constant erred by about 25% against measured oxides. That one was 1.6 to 1.8 times too high for five of nine films with much La or Zr, and only 0.4 to 0.6 of the four highest measured constants, those of Nb₂O₅, SrTa₂O₆, LaLuO₃ and a bismuth borate.", "electronic_dielectric_constant": 3.21, "static_dielectric_constant": 10.2, "mean_born_charges_e": {"Al": 2.96, "Hf": 4.69, "O": -2.0, "Si": 3.4, "Ta": 5.08}}, "run_times": ["r²SCAN+rVV10 relaxation, perturbation theory with a field and Allen–Feldman sums in our DFT code, 6 runs (98 to 103 atoms): 416 to 540 s each on 16 vCPUs (AMD EPYC)."]}